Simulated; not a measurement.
{"formula": "TlIn3S5", "space_group": "C2/m", "property": "dielectric response", "method": {"name": "r²SCAN perturbation theory, at 0 K", "program": "dft", "known_error": "In our tests against measurements, in r²SCAN, electronic permittivities of main-group and closed-shell compounds were typically 4% too high (65 crystals), and static ones from 20 to 40 were 16% off (20, mostly measured at room temperature)."}, "notes": ["The indices and the reflectance, at normal incidence, hold well below the gap and above the vibrations, and the polarisability is by Clausius and Mossotti's relation. A single permittivity is a mean over directions, and the single index and the reflectance follow from the mean electronic permittivity. The principal indices are listed lowest first, and the birefringence is their spread.", "Tensors have x along a and y in the plane of a and b, and a Born tensor is that of the atom at its site's listed position, with a row for each direction of the field. An element's sites are numbered in the structure's order.", "The listed frequencies are harmonic, at Γ and transverse, with each degenerate set given once. Stability away from Γ wasn't calculated.", "The values leave out spin–orbit coupling.", "The remaining notes are on the crystal's structure and ground state.", "The gap in r²SCAN is typically 20 to 30% too narrow, by our tests."], "values": {"static_permittivity": 24.4, "electronic_permittivity": 6.99, "ionic_permittivity": 17.4, "refractive_index": 2.64, "principal_refractive_indices": [2.592, 2.654, 2.687], "birefringence": 0.095, "reflectance_below_the_gap": 0.204, "electronic_polarisability_Å3_per_formula_unit": 34.8, "static_permittivity_tensor": [[24.3, 0, 2.8], [0, 29.8, 0], [2.8, 0, 19.1]], "electronic_permittivity_tensor": [[6.95, 0, -0.15], [0, 7.22, 0], [-0.15, 0, 6.81]], "born_charges_e": [{"site": "Tl", "mean": 2.07, "tensor": [[2.36, 0, 0.21], [0, 2.02, 0], [0.15, 0, 1.85]]}, {"site": "In1", "mean": 3.74, "tensor": [[3.33, 0, -0.91], [0, 4.07, 0], [-0.52, 0, 3.83]]}, {"site": "In2", "mean": 3.51, "tensor": [[2.86, 0, -0.83], [0, 4.02, 0], [-0.93, 0, 3.65]]}, {"site": "In3", "mean": 3.75, "tensor": [[3.56, 0, 0.72], [0, 4.14, 0], [0.7, 0, 3.56]]}, {"site": "In4", "mean": 3.15, "tensor": [[2.6, 0, -0.42], [0, 3.69, 0], [-0.57, 0, 3.16]]}, {"site": "S1", "mean": -2.63, "tensor": [[-2.93, 0, 0.07], [0, -2.97, 0], [0.18, 0, -2.01]]}, {"site": "S2", "mean": -2.39, "tensor": [[-2.04, 0, 0.1], [0, -2.75, 0], [0.3, 0, -2.39]]}, {"site": "S3", "mean": -2.63, "tensor": [[-2.53, 0, 0.29], [0, -3.03, 0], [0.04, 0, -2.35]]}, {"site": "S4", "mean": -2.57, "tensor": [[-2.41, 0, -0.25], [0, -2.83, 0], [-0.01, 0, -2.46]]}, {"site": "S5", "mean": -2.38, "tensor": [[-1.72, 0, 0.15], [0, -2.32, 0], [-0.07, 0, -3.09]]}], "infrared_active_frequencies_cm-1": [26, 26, 36, 37, 56, 58, 65, 82, 84, 105, 129, 146, 156, 158, 170, 186, 217, 221, 240, 244, 248, 253, 265, 274, 286, 315, 340], "permittivity_that_each_adds": [2.85, 0.39, 3.44, 1.23, 0.03, 0.73, 0.26, 0.08, 0.27, 0.35, 0.49, 0.5, 0.04, 0.86, 2.96, 0.14, 0.86, 0.25, 0.28, 0.29, 0.7, 0.21, 0.03, 0.01, 0.05, 0.05, 0.04], "other_optical_frequencies_cm-1": [23, 32, 37, 41, 51, 72, 83, 100, 129, 150, 163, 178, 183, 202, 211, 230, 233, 244, 256, 279, 293, 309, 320, 337], "highest_polar_longitudinal_frequency_cm-1": 347}, "structure": {"cell": {"a": 20.585, "b": 3.86, "c": 12.926, "beta": 121.52}, "sites": [["Tl", "4i", 0.2372, 0, 0.2987], ["In", "2a", 0, 0, 0], ["In", "2c", 0, 0, 0.5], ["In", "4i", 0.3374, 0, 0.0986], ["In", "4i", 0.4537, 0, 0.6947], ["S", "4i", 0.0725, 0, 0.8894], ["S", "4i", 0.113, 0, 0.4498], ["S", "4i", 0.239, 0, 0.8709], ["S", "4i", 0.4128, 0, 0.8442], ["S", "4i", 0.4357, 0, 0.3435]], "relaxed_in": "r²SCAN", "starting_structure": "a measured one from the Crystallography Open Database"}, "ground_state": {"method": "r²SCAN", "program": "dft", "energy_above_hull_meV_per_atom": 0, "magnetic_order": "none"}, "notes_on_the_results": {"notes": ["Of the 17.4 that the ions add to the mean permittivity, 3.44 comes from the vibration at 36 cm⁻¹ (kinetic energy 65% In, 21% S and 14% Tl), 2.96 from that at 170 cm⁻¹ (71% S and 29% In) and 2.85 from that at 26 cm⁻¹ (51% Tl, 33% In and 16% S). The polar vibrations' mean frequency, weighted by what each adds and taken over inverse squares, is 44 cm⁻¹.", "The lowest optical vibration's kinetic energy is 99% Tl, and the highest one's 91% S.", "The structure's symmetry forbids piezoelectricity."]}, "run_times": {"this_property": ["r²SCAN DFPT Γ-point phonons, permittivity and Born charges with their ground state (18 atoms, 40 k-points, further k-points of its own for the field's response): 7 s on one H100 GPU.", "r²SCAN DFPT Γ-point phonons with their ground state (18 atoms, 144 k-points): 83 s on 16 vCPUs (AMD EPYC).", "Together these used 22 vCPU-minutes and 7 s of an H100."]}}